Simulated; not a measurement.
{"formula": "BaBiO(BO3)", "space_group": "Pnma", "property": "orbital make-up of the electronic states", "method": {"name": "r²SCAN, with Löwdin's projections of the states", "program": "our DFT code", "known_error": "In our tests on 61 crystals, our DFT code and VASP agreed within 0.05 eV on a centre and 1 point on a share nine times in ten, but another choice of orbitals often changes a share by 10 to 60% of itself, and typically moves a centre by 0.1 eV, or by 0.3 for an early metal's d and 0.7 for a metal's p."}, "notes": ["Our DFT code projects the states on free atoms' orbitals, made orthogonal by Löwdin's method, and our own script averages over energy, so counts and shares are approximate.", "A shell's centre is the mean energy of the middle 80% of its filled states, over all its element's atoms, and its marks are the means around their 10% and 90% points. Its count includes its share of the bonds, so a formally empty shell has one too.", "What a shell has below the lowest energy that is counted, as in the 2s bands of N, O and F, is left out, so its count can be short.", "Energies are from the valence-band top, and states are counted down to −12 eV, or −17 for Ba 5p and Bi 6s. A shell may have gaps between its marks, so its centre is a mean and needn't be a level. Weight in a distant band can pull a mark far out, and the centre too.", "The shares of the highest filled and the lowest empty state are means over any states that are degenerate with them. Those within 0.3 eV can differ, since a flatter band nearby can outweigh that state.", "The rest of the states lies in shells that aren't named, such as most elements' outer s, or in no orbital, as between the atoms. Most metals' empty p shells aren't projected on, so their neighbours' counts and shares take in part of that weight.", "The empty d shell of Ba is projected on for the shares, and not for the counts.", "The d shell of Ba is wide enough to take in part of the neighbours' states, so its weight in the filled states can be too high.", "These states are calculated without spin–orbit coupling, which would split Ba 5p and Bi 6p.", "The remaining notes are on the crystal's structure and ground state.", "With spin–orbit coupling a gap in r²SCAN is usually too narrow, so it needn't be nearer the real one than the gap without."], "values": {"filled_shells": {"Ba 5p": {"electrons_per_atom": 5.9, "centre_eV": -10.14, "lower_mark_eV": -10.3, "upper_mark_eV": -9.1}, "Bi 6s": {"electrons_per_atom": 1.7, "centre_eV": -7.97, "lower_mark_eV": -10.6, "upper_mark_eV": -1.5}, "Bi 6p": {"electrons_per_atom": 1.5, "centre_eV": -2.49, "lower_mark_eV": -5.4, "upper_mark_eV": -0.6}, "B 2p": {"electrons_per_atom": 1.0, "centre_eV": -4.11, "lower_mark_eV": -5.7, "upper_mark_eV": -3.2}, "O 2p": {"electrons_per_atom": 5.0, "centre_eV": -2.11, "lower_mark_eV": -5.3, "upper_mark_eV": -0.3}}, "shares_within_0.3_eV_of_the_valence_band_top_percent": {"O 2p": 87, "Bi 6p": 4, "Bi 6s": 4, "Ba 5d": 2, "the rest": 3}, "shares_within_0.3_eV_of_the_conduction_band_bottom_percent": {"Bi 6p": 57, "O 2p": 14, "Ba 5d": 11, "B 2p": 1, "Bi 6s": 1, "the rest": 15}, "shares_of_the_highest_filled_state_percent": {"O 2p": 91, "Bi 6p": 2, "Bi 6s": 2, "Ba 5d": 1, "the rest": 4}, "shares_of_the_lowest_empty_state_percent": {"Bi 6p": 58, "Ba 5d": 13, "O 2p": 10, "B 2p": 2, "Bi 6s": 1, "the rest": 16}}, "structure": {"cell": {"a": 8.65, "b": 5.149, "c": 9.712}, "sites": [["Ba", "4c", 0.0067, 0.25, 0.1841], ["Bi", "4c", 0.1939, 0.25, 0.5621], ["B", "4c", 0.2985, 0.25, 0.9428], ["O", "4c", 0.3109, 0.25, 0.0853], ["O", "4c", 0.4243, 0.25, 0.584], ["O", "8d", 0.2068, 0.5141, 0.377]], "relaxed_in": "r²SCAN", "starting_structure": "a calculated one from the Materials Project"}, "ground_state": {"method": "r²SCAN", "program": "our DFT code", "energy_above_hull_meV_per_atom": 0, "magnetic_order": "none"}, "notes_on_the_results": {"notes": ["The highest energy at which Ba 5p holds most of the states is −9.90 eV, and the next band begins 1.00 eV above that.", "The remaining notes are on the crystal's structure and ground state.", "Without spin–orbit coupling, a wide gap in r²SCAN of an oxide of Bi is typically within about 10% of the measured edge of absorption."]}, "run_times": {"this_property": ["Our DFT code, r²SCAN single point with density of states, 2 runs (28 atoms, 45 k-points, 462-point k-mesh for the density of states): 26 s each on 16 vCPUs (AMD EPYC).", "Of these, the runs added for the analysis of the shells used 6.9 vCPU-minutes.", "Of these, the runs added for the analysis of the band edges used 6.9 vCPU-minutes."]}}